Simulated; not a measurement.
{"formula": "ZnSeO4", "space_group": "Cmcm", "property": "large polarons", "method": {"name": "r²SCAN, by Fröhlich's model and Feynman's solution of it, from the band masses, the Born charges and the vibrations at Γ", "program": "dft", "known_error": "In our tests on six simple semiconductors and halides, the electrons' coupling lay within 20% of the value that follows from measurements in five (listed by Devreese, arXiv:cond-mat/0004497) and was half of it in CuCl (whose measured phonon we took from memory), and holes, edges of d or f bands and compounds of Pb, Bi or Po weren't tested."}, "notes": ["Spin–orbit coupling is left out. Where an edge is made of the levels of Se, other than s levels, it can change that carrier's mass severalfold, and the other values change with the mass.", "Masses are in electron masses, at the polar phonons' energy from each band edge, and α is the Fröhlich coupling. The model leaves out short-range forces, which can trap a carrier whatever its α.", "Here k is in the reciprocal vectors of the cell that is given.", "The remaining notes are on the crystal's structure and ground state.", "The gap in r²SCAN is typically 20 to 30% too narrow, by our tests."], "values": {"electron_frohlich_coupling": 2.15, "electron_polaron_binding_meV": 106, "electron_polaron_mass_m_e": 0.59, "hole_frohlich_coupling": 4.66, "hole_polaron_binding_meV": 238, "hole_polaron_mass_m_e": 7.3, "mean_longitudinal_polar_phonon_meV": 48}, "structure": {"cell": {"a": 5.482, "b": 8.143, "c": 6.526}, "sites": [["Zn", "4a", 0, 0, 0], ["Se", "4c", 0, 0.3509, 0.25], ["O", "8f", 0, 0.2437, 0.0391], ["O", "8g", 0.2456, 0.4723, 0.25]], "relaxed_in": "r²SCAN", "starting_structure": "a calculated one from the Open Quantum Materials Database"}, "ground_state": {"method": "r²SCAN", "program": "dft", "energy_above_hull_meV_per_atom": 0, "magnetic_order": "none"}, "notes_on_the_results": {"notes": ["ε∞ is 3.35 and ε₀ is 10.1, and 1/ε∞ − 1/ε₀, as a mean over directions, is 0.195. The longitudinal polar modes that screen most lie between 19 and 117 meV. One mean stands for them only roughly.", "Electrons, at Γ: the conductivity mass is 0.39, and α uses ⟨√m⟩² = 0.39. Summed over the polar modes, α is 2.15, and with a mean phonon of 48 meV the length √(ħ/2mω) is 14.3 Å. The polaron is bound by 106 meV, and its mass is 0.59.", "Holes, at the zone-boundary point k = (0, 1, 0): the conductivity mass is 2.0, and α uses ⟨√m⟩² = 1.8, over 2 bands. Summed over the polar modes, α is 4.66, and with a mean phonon of 48 meV the length √(ħ/2mω) is 6.7 Å. The polaron is bound by 238 meV, and its mass is 7.3. The bands' mixing, which is left out, would make the polaron heavier. By direction and band, the masses run from about 0.75 to 4.2 or more, so one mass stands for them only roughly."]}, "run_times": {"this_property": ["r²SCAN DFPT Γ-point phonons, permittivity and Born charges with their ground state (12 atoms, 60 k-points, further k-points of its own for the field's response): 23 s on 16 vCPUs (AMD EPYC).", "r²SCAN single point with band energies, 2 runs (12 atoms, 60 k-points, bands at 56 k-points): 10 to 11 s each on 4 vCPUs (AMD EPYC).", "Together these used 7.5 vCPU-minutes."]}}